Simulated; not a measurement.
{"formula": "Na3Cr3GeO8", "space_group": "R-3m", "property": "altermagnetism and spin splitting", "method": {"name": "r²SCAN+U (U = 1 eV on Cr)", "program": "dft", "known_error": "Its classing of a given order agreed with a second analysis for all 137 antiferromagnets in our tests, so it is as sure as the calculated order and structure."}, "notes": ["These values belong to the calculated collinear order, which may well not be the real one, and another order would have others.", "The remaining notes are on the crystal's structure and ground state.", "In our tests on oxides, the gap in r²SCAN with a U missed measured ones by 0.5 eV on average, and was about as often too wide as too narrow.", "r²SCAN+U can choose the wrong magnetic order, or give one to a crystal that really has none."], "caution": "The crystal's structure or ground state is in some doubt; see the notes after the results.", "values": {"is_altermagnet": false, "largest_spin_moment_within_a_sphere_μB": 2.45}, "structure": {"cell": {"a": 5.883, "c": 16.205}, "sites": [["Na", "9d", 0.5, 0, 0.5], ["Cr", "9e", 0.5, 0, 0], ["Ge", "3a", 0, 0, 0], ["O", "6c", 0, 0, 0.2681], ["O", "18h", 0.159, 0.841, 0.0628]], "relaxed_in": "r²SCAN+U (U = 1 eV on Cr)", "starting_structure": "a calculated one from the Alexandria database"}, "ground_state": {"method": "r²SCAN+U", "program": "dft", "energy_above_hull_meV_per_atom": 0, "magnetic_order": "antiferromagnetic", "kind_of_order_is_decided_in_this_method": false}, "notes_on_the_results": {"notes": ["In the calculated order, spins are opposed in 2/3 of the Cr–Cr pairs at 2.94 Å. The real crystal's pattern can be another.", "It isn't an altermagnet, since a translation takes one spin's atoms to the other's, which makes the two spins' bands the same at every k-point. None of the orders that were searched is one.", "The remaining notes are on the crystal's structure and ground state.", "The magnetic order is undecided, since the lowest states are too close to rank with confidence.", "In rougher runs, whose k-points may differ, another magnetic order lies only 0.6 meV per Cr above the one that is given, and has a gap in r²SCAN+U that is about 0.3 eV narrower.", "A non-collinear magnetic order, of which none was calculated, is likely to be lower.", "In its magnetic order, a distortion shifts atoms by up to 0.02 Å, which is averaged out in the structure that is given."]}}